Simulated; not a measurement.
{"material": "amorphous Ti₀.₇Sc₀.₃O₁.₅₉N₀.₁₈ on monolayer MoS₂", "family": "amorphous insulators on monolayer channels", "design": {"channel": "MoS2", "host": "Ti", "guest": "Sc", "share": 0.3, "nitrogen": 0.1}, "what": "one periodic stack of amorphous Ti₀.₇Sc₀.₃O₁.₅₉N₀.₁₈ and monolayer MoS₂, with two interfaces", "formula": "Mo12Sc13Ti30H8N9O70S24", "method": "A stack is periodic, with one perfect trigonal prismatic sheet of 12 formula units between the two faces of a film of the insulator. The film was melted and quenched alone by the learned potential PET-MAD, with every mass set to 25 u, and four hydrogens on each face, which extra anions balance (two H₂O in an oxide). Restraints kept it within 21 Å, the anions apart, and each hydrogen on an anion near its face. That potential, with D3's dispersion, laid the sheet on the film and set the stack's height. Then r²SCAN+rVV10 relaxed its atoms for up to about eight steps at Γ, and r²SCAN at one other k-point lined up the sheet and the film's middle by the potentials at their atoms. The insulator's edges are medians over 6 cells of the glass alone, which PET-MAD quenched and r²SCAN relaxed. They are from PBE0 with 1/ε∞ of exact exchange, in one snapshot of PET-MAD's zero-point and 300 K vibrations. The sheet is cut from the 2H crystal, as r²SCAN+rVV10 relaxes that. Its edges are the free sheet's in HSE06, each moved as spin–orbit coupling moves r²SCAN's. The code is our DFT code, but for the crystal, the spin–orbit shifts and the glass's ε∞, which are VASP's.", "check_against_measurements": {"summary": "This method failed its check, against 20 barriers for holes by photoemission on MoS₂ and WS₂ of one or more layers. A change of insulator was 1.31 eV off (root mean square), where 0.5 was allowed and predicting no change gives 1.28. The values were 1.0 eV off, and the worst, one each of TiO₂ and ZnO, 2.5 eV. Three changes of channel on silica were 0.95 eV off, against 0.57. Six conduction edges by internal photoemission were from 0.4 eV too low to 1.4 eV too high. These figures are from before hydrogen was tethered to the anions in the melt. The channel's gap, which the barrier for electrons subtracts, is unchecked, as are the density, the permittivity and the bonds.", "properties": {}}, "caveats": ["The barriers rest on the dipoles of the film's faces, which the potential and the assumed amount of hydrogen set, and the standard errors leave that out. The potential feels no long-range field, and nothing keeps a film unpolarised. So a stack's barriers are for the film's middle, between faces whose own can differ by 2 eV. An insulator that is grown on a sheet may meet it quite differently, and its screening of the sheet's gap isn't included.", "A stack has a gap if r²SCAN gives it over 0.3 eV at its one k-point. The others are averaged in, and the mean is unsound if they are the majority.", "By our own rule, a cell is partly crystallised if its cations' strongest Bragg peak is over half a perfect crystal's. Glassy ones have 0.15 to 0.4 of it, and some lie between.", "The hybrid's gaps of these glasses can miss those of real films by about 2 eV either way. Silica's is 9.9 eV against a measured 8.9 (Afanas'ev and Stesmans, 2000).", "The quick quench leaves defects in some films, such as molecules of water, or silicon with under four anions."], "against_photoemission": "This very pair wasn't compared. In the check's TiO₂ on monolayer MoS₂, the barrier for holes is within 0.1 eV of one group's measured value. In the check's TiO₂ on multilayer MoS₂, the barrier for holes is 2.49 eV above one group's measured value. Those two groups' measurements conflict by about 2.5 eV, once the calculated change with thickness is allowed for. Nitrogen moves the valence edge, and this design may miss by another amount.", "this_stack": {"electron_barrier_ev": 0.599, "hole_barrier_ev": 1.418, "r2scan_gap_at_one_k_point_ev": 2.049}, "mean_of_all_stacks": {"electron_barrier_ev": 0.881, "hole_barrier_ev": 1.134, "percent_with_a_gap": 100.0}, "partly_crystallised": false, "strongest_bragg_peak_of_the_cations": 0.295, "closest_pair_across_without_hydrogen": {"atoms": "S–O", "angstrom": 3.01}, "hydrogens_on_no_anion": 0, "oxygens_with_two_or_more_hydrogens": 0, "quench_ps": 14.1, "structure_from_learned_potential": {"lattice_angstrom": [[11.0, 0.0, 0.0], [-5.5, 9.526, 0.0], [0.0, 0.0, 25.878]], "sites_fractional": [["Mo", 0.1555, 0.6571, 0.0589], ["S", 0.823, 0.3244, 0.9985], ["S", 0.8219, 0.3225, 0.1185], ["Mo", 0.3222, 0.9901, 0.0586], ["S", 0.9889, 0.6566, 0.9988], ["S", 0.9886, 0.6572, 0.1189], ["Mo", 0.1568, 0.1568, 0.0584], ["S", 0.8225, 0.8221, 0.9986], ["S", 0.8233, 0.8247, 0.1187], ["Mo", 0.3232, 0.4897, 0.0591], ["S", 0.9897, 0.157, 0.9984], ["S", 0.9893, 0.1565, 0.1181], ["Mo", 0.4877, 0.8219, 0.0582], ["S", 0.157, 0.4909, 0.9989], ["S", 0.1555, 0.49, 0.1189], ["Mo", 0.4899, 0.324, 0.0589], ["S", 0.1558, 0.9896, 0.9986], ["S", 0.1558, 0.9905, 0.1186], ["Mo", 0.657, 0.6565, 0.0592], ["S", 0.3238, 0.3243, 0.9987], ["S", 0.3228, 0.3231, 0.1189], ["Mo", 0.8223, 0.9889, 0.0581], ["S", 0.4901, 0.6545, 0.9993], ["S", 0.4901, 0.6574, 0.119], ["Mo", 0.655, 0.1568, 0.058], ["S", 0.321, 0.8232, 0.9987], ["S", 0.3227, 0.8242, 0.1187], ["Mo", 0.8223, 0.4902, 0.0589], ["S", 0.4884, 0.1572, 0.9985], ["S", 0.4894, 0.1569, 0.1185], ["Mo", 0.9891, 0.8234, 0.0587], ["S", 0.6564, 0.4903, 0.999], ["S", 0.6563, 0.4901, 0.1191], ["Mo", 0.9893, 0.3235, 0.0585], ["S", 0.6551, 0.9892, 0.9981], ["S", 0.654, 0.9893, 0.1171], ["O", 0.4726, 0.8016, 0.5981], ["O", 0.1911, 0.7379, 0.2879], ["O", 0.6722, 0.7172, 0.3753], ["Ti", 0.2285, 0.7713, 0.4967], ["O", 0.3025, 0.5557, 0.7987], ["Ti", 0.4347, 0.73, 0.827], ["O", 0.6114, 0.6902, 0.638], ["Sc", 0.1052, 0.1895, 0.4601], ["O", 0.7993, 0.0383, 0.2157], ["O", 0.7903, 0.0969, 0.6261], ["O", 0.6284, 0.0379, 0.5269], ["Ti", 0.4346, 0.3149, 0.4727], ["O", 0.7159, 0.0891, 0.3806], ["O", 0.3033, 0.1588, 0.6051], ["O", 0.587, 0.4717, 0.4374], ["Ti", 0.6632, 0.1459, 0.6658], ["Ti", 0.479, 0.55, 0.7621], ["Sc", 0.224, 0.2973, 0.5788], ["Ti", 0.3379, 0.5678, 0.4924], ["Sc", 0.7338, 0.6015, 0.6726], ["N", 0.6653, 0.8744, 0.451], ["O", 0.5726, 0.0143, 0.2846], ["Ti", 0.8332, 0.2732, 0.7794], ["Ti", 0.6815, 0.8931, 0.2565], ["O", 0.0053, 0.982, 0.4409], ["Ti", 0.7511, 0.3876, 0.5743], ["Ti", 0.0254, 0.6704, 0.3408], ["N", 0.529, 0.6428, 0.5189], ["O", 0.0701, 0.828, 0.5147], ["N", 0.8986, 0.1245, 0.4869], ["O", 0.106, 0.1047, 0.5363], ["Sc", 0.8087, 0.911, 0.6354], ["O", 0.0401, 0.0796, 0.6529], ["O", 0.125, 0.9017, 0.6111], ["O", 0.0657, 0.1973, 0.7492], ["O", 0.3556, 0.1488, 0.5125], ["N", 0.1619, 0.6791, 0.5675], ["O", 0.3824, 0.5611, 0.7054], ["O", 0.0662, 0.5299, 0.3562], ["O", 0.7931, 0.3183, 0.2914], ["O", 0.5678, 0.9914, 0.7061], ["O", 0.4102, 0.0937, 0.7877], ["O", 0.3355, 0.9532, 0.6619], ["O", 0.0123, 0.8335, 0.3577], ["O", 0.2778, 0.5135, 0.5738], ["Sc", 0.5204, 0.2969, 0.7604], ["O", 0.3407, 0.9602, 0.3423], ["Ti", 0.1962, 0.0438, 0.6675], ["N", 0.2469, 0.6474, 0.6544], ["O", 0.396, 0.7709, 0.4943], ["O", 0.5204, 0.0997, 0.4526], ["O", 0.7058, 0.3222, 0.791], ["Ti", 0.397, 0.8611, 0.3073], ["N", 0.2319, 0.8886, 0.4366], ["O", 0.1586, 0.5799, 0.4725], ["O", 0.9159, 0.6436, 0.7038], ["O", 0.0884, 0.3334, 0.4206], ["O", 0.6018, 0.2683, 0.6916], ["O", 0.4623, 0.8815, 0.7918], ["O", 0.3452, 0.9412, 0.5485], ["Ti", 0.4163, 0.5975, 0.6338], ["Sc", 0.7028, 0.6635, 0.5582], ["O", 0.1207, 0.2638, 0.8742], ["Ti", 0.9885, 0.1983, 0.6916], ["Sc", 0.3533, 0.9288, 0.738], ["O", 0.3271, 0.2006, 0.4198], ["Ti", 0.1147, 0.5097, 0.6066], ["O", 0.6032, 0.3292, 0.5109], ["O", 0.8149, 0.291, 0.5333], ["O", 0.4708, 0.7785, 0.2478], ["Ti", 0.8383, 0.927, 0.4841], ["N", 0.5876, 0.2003, 0.6004], ["Ti", 0.6622, 0.1725, 0.3276], ["Sc", 0.9905, 0.6993, 0.5827], ["Ti", 0.032, 0.7528, 0.7514], ["Ti", 0.0464, 0.8364, 0.4323], ["O", 0.8692, 0.6036, 0.307], ["Ti", 0.4788, 0.2853, 0.6393], ["Ti", 0.5112, 0.1215, 0.5324], ["O", 0.542, 0.2057, 0.3593], ["O", 0.7228, 0.759, 0.2501], ["Ti", 0.8642, 0.1627, 0.5553], ["Ti", 0.3873, 0.0694, 0.4039], ["O", 0.1434, 0.9351, 0.7269], ["Sc", 0.7347, 0.1519, 0.4552], ["O", 0.3006, 0.3581, 0.4999], ["Ti", 0.1932, 0.0061, 0.5498], ["O", 0.7855, 0.7191, 0.4765], ["O", 0.9198, 0.4807, 0.6119], ["O", 0.828, 0.2346, 0.7084], ["O", 0.7751, 0.9346, 0.3204], ["O", 0.6495, 0.4625, 0.615], ["O", 0.6035, 0.507, 0.7315], ["Ti", 0.3103, 0.814, 0.6139], ["Sc", 0.7771, 0.5029, 0.4603], ["O", 0.94, 0.747, 0.8101], ["O", 0.8527, 0.7504, 0.617], ["Sc", 0.1777, 0.3312, 0.8082], ["Ti", 0.601, 0.6544, 0.4439], ["Ti", 0.5692, 0.8414, 0.5336], ["Ti", 0.6524, 0.8895, 0.3782], ["O", 0.4697, 0.8058, 0.3584], ["N", 0.7636, 0.8921, 0.5532], ["O", 0.4003, 0.4154, 0.6252], ["O", 0.837, 0.3615, 0.4341], ["O", 0.3912, 0.3747, 0.7932], ["O", 0.3515, 0.2026, 0.6977], ["N", 0.5865, 0.7357, 0.7928], ["Ti", 0.6584, 0.9278, 0.7591], ["Sc", 0.813, 0.7601, 0.319], ["O", 0.0375, 0.2998, 0.5771], ["Ti", 0.0328, 0.4587, 0.4202], ["O", 0.8225, 0.563, 0.5363], ["O", 0.1849, 0.7247, 0.7551], ["O", 0.406, 0.5731, 0.4305], ["O", 0.961, 0.6366, 0.4206], ["O", 0.0968, 0.3819, 0.6726], ["O", 0.4451, 0.7544, 0.8964], ["O", 0.0236, 0.4016, 0.7828], ["O", 0.7809, 0.9303, 0.7111], ["Sc", 0.186, 0.5465, 0.7289], ["O", 0.7598, 0.0831, 0.7981], ["H", 0.8183, 0.4168, 0.2931], ["H", 0.1694, 0.6593, 0.2657], ["H", 0.8, 0.1261, 0.2178], ["H", 0.4367, 0.6815, 0.2394], ["H", 0.0778, 0.2212, 0.9064], ["H", 0.4611, 0.0768, 0.8145], ["H", 0.8458, 0.7303, 0.8141], ["H", 0.5118, 0.8282, 0.9183]]}, "structure_after_r2scan": {"lattice_angstrom": [[11.0, 0.0, 0.0], [-5.5, 9.526, 0.0], [0.0, 0.0, 25.878]], "sites_fractional": [["Mo", 0.1321, 0.605, 0.0577], ["S", 0.7992, 0.2721, 0.9972], ["S", 0.7995, 0.2714, 0.1178], ["Mo", 0.2992, 0.9385, 0.0577], ["S", 0.9657, 0.605, 0.9973], ["S", 0.9657, 0.6054, 0.1181], ["Mo", 0.1333, 0.1054, 0.057], ["S", 0.7993, 0.7713, 0.997], ["S", 0.7997, 0.7725, 0.1179], ["Mo", 0.2991, 0.4381, 0.0575], ["S", 0.9663, 0.1054, 0.9968], ["S", 0.9672, 0.105, 0.1172], ["Mo", 0.4647, 0.7707, 0.0571], ["S", 0.1327, 0.4389, 0.9971], ["S", 0.1324, 0.438, 0.1179], ["Mo", 0.4662, 0.2721, 0.0576], ["S", 0.1329, 0.9381, 0.997], ["S", 0.1326, 0.939, 0.1178], ["Mo", 0.6329, 0.6053, 0.0577], ["S", 0.3001, 0.2723, 0.9969], ["S", 0.2991, 0.2715, 0.1177], ["Mo", 0.7997, 0.9383, 0.0572], ["S", 0.4659, 0.6039, 0.9972], ["S", 0.4656, 0.605, 0.1179], ["Mo", 0.6325, 0.1051, 0.0575], ["S", 0.2976, 0.7715, 0.9974], ["S", 0.2992, 0.7716, 0.118], ["Mo", 0.7993, 0.4385, 0.0577], ["S", 0.4658, 0.1051, 0.9972], ["S", 0.4662, 0.1054, 0.118], ["Mo", 0.966, 0.772, 0.0575], ["S", 0.633, 0.4388, 0.9973], ["S", 0.6327, 0.4386, 0.1181], ["Mo", 0.9661, 0.2717, 0.0573], ["S", 0.6326, 0.9384, 0.9972], ["S", 0.6311, 0.9364, 0.1171], ["O", 0.4796, 0.8203, 0.597], ["O", 0.2005, 0.7543, 0.2895], ["O", 0.6807, 0.7387, 0.3737], ["Ti", 0.2378, 0.7889, 0.496], ["O", 0.3016, 0.5573, 0.7989], ["Ti", 0.4343, 0.731, 0.8281], ["O", 0.6115, 0.6954, 0.6316], ["Sc", 0.1146, 0.2089, 0.4595], ["O", 0.8016, 0.0687, 0.2145], ["O", 0.8058, 0.1104, 0.6289], ["O", 0.6382, 0.0565, 0.5272], ["Ti", 0.4447, 0.3325, 0.4726], ["O", 0.7292, 0.1116, 0.3816], ["O", 0.3107, 0.1727, 0.606], ["O", 0.5972, 0.4905, 0.4379], ["Ti", 0.6647, 0.1513, 0.6666], ["Ti", 0.4749, 0.5494, 0.7631], ["Sc", 0.2348, 0.3136, 0.5778], ["Ti", 0.3496, 0.5868, 0.4911], ["Sc", 0.7349, 0.6278, 0.6765], ["N", 0.6744, 0.8931, 0.4509], ["O", 0.5814, 0.035, 0.2856], ["Ti", 0.8367, 0.2735, 0.7789], ["Ti", 0.6927, 0.919, 0.2555], ["O", 0.0131, 0.0018, 0.4411], ["Ti", 0.7582, 0.406, 0.5767], ["Ti", 0.0336, 0.692, 0.3409], ["N", 0.5363, 0.6596, 0.5171], ["O", 0.079, 0.8448, 0.5144], ["N", 0.9081, 0.1434, 0.4883], ["O", 0.1164, 0.1222, 0.5359], ["Sc", 0.8245, 0.9287, 0.6355], ["O", 0.0442, 0.0902, 0.6527], ["O", 0.1348, 0.9153, 0.6113], ["O", 0.0578, 0.2047, 0.7459], ["O", 0.3651, 0.1695, 0.5135], ["N", 0.1728, 0.697, 0.5661], ["O", 0.3915, 0.5821, 0.706], ["O", 0.0697, 0.5475, 0.3563], ["O", 0.8048, 0.3387, 0.291], ["O", 0.5749, 0.9911, 0.7043], ["O", 0.4113, 0.0947, 0.7887], ["O", 0.3474, 0.9738, 0.6624], ["O", 0.0211, 0.8551, 0.3581], ["O", 0.2865, 0.5296, 0.5738], ["Sc", 0.5206, 0.2995, 0.7626], ["O", 0.3464, 0.9838, 0.3407], ["Ti", 0.2023, 0.0569, 0.6687], ["N", 0.2506, 0.6679, 0.6548], ["O", 0.4061, 0.7901, 0.4931], ["O", 0.5302, 0.1215, 0.4531], ["O", 0.7071, 0.3189, 0.7917], ["Ti", 0.4058, 0.8831, 0.3083], ["N", 0.2414, 0.909, 0.4362], ["O", 0.1688, 0.5994, 0.4714], ["O", 0.913, 0.6623, 0.7093], ["O", 0.0953, 0.3517, 0.4204], ["O", 0.5937, 0.2598, 0.6945], ["O", 0.4672, 0.88, 0.7888], ["O", 0.3531, 0.9605, 0.5477], ["Ti", 0.42, 0.6079, 0.6336], ["Sc", 0.7099, 0.6831, 0.5582], ["O", 0.106, 0.2583, 0.872], ["Ti", 0.9951, 0.2214, 0.6863], ["Sc", 0.3604, 0.9346, 0.7374], ["O", 0.3369, 0.2186, 0.4199], ["Ti", 0.1246, 0.531, 0.6062], ["O", 0.6122, 0.3484, 0.5131], ["O", 0.8232, 0.3081, 0.5365], ["O", 0.4835, 0.7967, 0.2514], ["Ti", 0.8458, 0.9445, 0.4843], ["N", 0.5946, 0.2132, 0.6015], ["Ti", 0.6744, 0.1931, 0.3281], ["Sc", 0.998, 0.7164, 0.5827], ["Ti", 0.0381, 0.7694, 0.7548], ["Ti", 0.0535, 0.8558, 0.4324], ["O", 0.8782, 0.627, 0.3067], ["Ti", 0.4855, 0.2978, 0.6421], ["Ti", 0.5199, 0.1407, 0.5331], ["O", 0.5549, 0.2252, 0.3599], ["O", 0.7404, 0.789, 0.2479], ["Ti", 0.8734, 0.1799, 0.5563], ["Ti", 0.3955, 0.0864, 0.4039], ["O", 0.1507, 0.9478, 0.7276], ["Sc", 0.7447, 0.1735, 0.4561], ["O", 0.3089, 0.3758, 0.4987], ["Ti", 0.2033, 0.0229, 0.5502], ["O", 0.796, 0.7382, 0.475], ["O", 0.9323, 0.5034, 0.6117], ["O", 0.8331, 0.251, 0.7067], ["O", 0.7834, 0.9574, 0.3196], ["O", 0.6597, 0.4718, 0.6221], ["O", 0.5975, 0.5052, 0.7308], ["Ti", 0.319, 0.8334, 0.6139], ["Sc", 0.7874, 0.5249, 0.4617], ["O", 0.963, 0.7705, 0.8169], ["O", 0.8593, 0.7639, 0.6176], ["Sc", 0.1706, 0.3305, 0.8063], ["Ti", 0.6095, 0.6721, 0.4417], ["Ti", 0.5763, 0.8604, 0.5334], ["Ti", 0.6603, 0.911, 0.3781], ["O", 0.4755, 0.8333, 0.3624], ["N", 0.7712, 0.9069, 0.5532], ["O", 0.4046, 0.4271, 0.6265], ["O", 0.8464, 0.3825, 0.4362], ["O", 0.3846, 0.3732, 0.7931], ["O", 0.3529, 0.2164, 0.6992], ["N", 0.585, 0.7298, 0.7969], ["Ti", 0.6577, 0.9196, 0.7577], ["Sc", 0.8236, 0.7856, 0.3172], ["O", 0.0467, 0.313, 0.5799], ["Ti", 0.0407, 0.4779, 0.4202], ["O", 0.8266, 0.5802, 0.5379], ["O", 0.1874, 0.7356, 0.7562], ["O", 0.4164, 0.5925, 0.4284], ["O", 0.9698, 0.6572, 0.4207], ["O", 0.1102, 0.4048, 0.673], ["O", 0.4466, 0.7656, 0.8967], ["O", 0.0251, 0.4094, 0.7822], ["O", 0.7632, 0.8905, 0.7094], ["Sc", 0.1902, 0.5607, 0.7307], ["O", 0.766, 0.0793, 0.7929], ["H", 0.8242, 0.4353, 0.2922], ["H", 0.18, 0.6714, 0.2699], ["H", 0.8019, 0.1563, 0.2177], ["H", 0.4502, 0.6997, 0.2431], ["H", 0.0528, 0.1898, 0.8978], ["H", 0.4576, 0.0779, 0.8172], ["H", 0.8671, 0.7408, 0.8256], ["H", 0.5216, 0.8232, 0.9202]]}, "definitions": "The barrier for holes is the channel's valence edge less the insulator's, and that for electrons is the insulator's conduction edge less the channel's. By our own rule, the glass's valence edge passes over one filled level for every 20 anions, which in oxides usually puts it 0.2 to 0.7 eV under the highest, and with nitrogen can put it further. Its conduction edge passes over up to as many empty levels that are spread over fewer than ten atoms.", "run_times": ["r²SCAN and HSE06 on the channel in our DFT code, 2 runs (3 to 12 atoms): 8 to 30 s each on 16 vCPUs (AMD EPYC, Intel Xeon).", "melt, quench and vibrations of the glass with PET-MAD, 6 runs (102 atoms): 2,116 to 2,300 s each on 4 vCPUs (AMD EPYC).", "r²SCAN relaxation of the glass in our DFT code, 6 runs (102 atoms): 143 to 603 s each on 16 vCPUs (AMD EPYC, Intel Xeon).", "levels of the glass in our DFT code, once with HSE06 and twice with dielectric-dependent PBE0, 6 runs (102 atoms): 251 to 407 s each on 16 vCPUs (AMD EPYC, Intel Xeon).", "melt and quench of the film with PET-MAD, 16 runs (130 atoms): 1,699 to 2,487 s each on 4 vCPUs (AMD EPYC).", "relaxation of the sheet on the film with PET-MAD and D3, 16 runs (166 atoms): 475 to 849 s each on 4 vCPUs (AMD EPYC).", "r²SCAN+rVV10 relaxation of the stack in our DFT code, 16 runs (166 atoms): 68 to 219 s each on 16 vCPUs (AMD EPYC, Intel Xeon)."]}